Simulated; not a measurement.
{"formula": "C7H7LiO4", "space_group": "P2_1/c", "property": "point defect", "of": {"defect": "Cl on O's site", "site": ["O", "4e", 0.0737, 0.1379, 0.7946]}, "method": {"name": "DD-RSH-CAM supercell at one k-point, with the atoms held where r²SCAN+rVV10 left them after a search in PBEsol, and corrected for its size", "program": "VASP 6.6.1, with our DFT code for the band gap and the permittivities, and pydefect 0.10.1 for the correction", "known_error": "Seventeen donors' levels were 0.19 eV from measured ones on average, but the six deeper than 0.1 eV were 0.4 off and the worst 1.7."}, "notes": ["Charges from +1 to −1 were calculated, in a supercell of 152 atoms whose images lie 9.3 Å apart. There, at one mean-value k-point, away from Γ, VASP relaxed 13 defect structures with PBEsol, and then, with r²SCAN+rVV10, the best at each charge that the defect held. A relaxation stops, often at its first step in the second functional, once it is predicted to gain under 4 meV more in the first or 8 meV in the second, and that gain is counted. One that runs out of steps may have up to 50 meV left. The size correction (after Kumagai and Oba) uses a static permittivity of 3.3 to 4.3 by axis. Of three sites it is on the one that is lowest at a charge of +1, by 0.60 and 0.94 eV in PBEsol. Its other charges were started only there, and on another site its levels may differ. Of the four sites that O has, only three were calculated.", "The remaining notes are on the crystal's structure and ground state.", "The gap in r²SCAN+rVV10 is typically 20 to 30% too narrow, by our tests."], "caution": "Some of these results are doubtful; see the notes after them.", "values": {"stable_charges": null, "transition_levels": null}, "structure": {"cell": {"a": 12.871, "b": 4.673, "c": 12.708, "beta": 109.86}, "sites": [["Li", "4e", 0.0037, 0.0501, 0.3523], ["H", "4e", 0.0959, -0.0215, 0.8491], ["H", "4e", 0.142, 0.2192, 0.7897], ["H", "4e", 0.1816, 0.6048, 0.7142], ["H", "4e", 0.2864, 0.5833, 0.4201], ["H", "4e", 0.3888, 0.0628, 0.7808], ["H", "4e", 0.4401, 0.2303, 0.4696], ["H", "4e", 0.488, -0.034, 0.6497], ["C", "4e", 0.1549, 0.7183, 0.5386], ["C", "4e", 0.2509, 0.5212, 0.5711], ["C", "4e", 0.2837, 0.118, 0.1757], ["C", "4e", 0.309, 0.0347, 0.9982], ["C", "4e", 0.3673, 0.177, 0.7019], ["C", "4e", 0.3949, 0.2298, 0.0261], ["C", "4e", 0.4224, 0.1235, 0.6274], ["O", "4e", 0.0737, 0.1379, 0.7946], ["O", "4e", 0.1136, 0.7035, 0.938], ["O", "4e", 0.1165, 0.7061, 0.1145], ["O", "4e", 0.2353, 0.0538, 0.2519]], "relaxed_in": "r²SCAN+rVV10", "starting_structure": "a measured one from the Crystallography Open Database"}, "ground_state": {"method": "r²SCAN+rVV10", "program": "our DFT code", "energy_above_hull_meV_per_atom": 133, "magnetic_order": "none"}, "notes_on_the_results": {"notes": ["VASP then ran DD-RSH-CAM on three of the defect's structures and on the perfect cell, with the atoms held. Those are the states that were stable in r²SCAN or might become so, and the hybrid hasn't tested any other charge. The valence-band top is the perfect cell's highest level, moved by r²SCAN's step from its k-point to the true top, and the gap of 6.2 eV is DD-RSH-CAM's by our DFT code. DD-RSH-CAM's share of exact exchange falls from 100% at short range to 38% at long range, which is the inverse of the crystal's electronic permittivity, and is half way between at 0.4 Å.", "Its levels in DD-RSH-CAM aren't settled, since not every run finished soundly.", "Counting from the valence-band top, the study from r²SCAN+rVV10's energies, in HSE06's gap of 4.3 eV, has (+1/0) at 3.36 eV. That puts (+1/0) 0.90 eV below HSE06's conduction-band bottom.", "These further numbers aren't settled. By DD-RSH-CAM's own states, at +1 and 0, (+1/0) lies 1.63 eV below the conduction-band bottom."]}, "run_times": {"this_property": ["Our DFT code, r²SCAN DFPT permittivity and Born charges with their ground state (76 atoms, 16 k-points, further k-points of its own for the field's response): 46 s on 16 vCPUs (AMD EPYC).", "Our DFT code, RPA@r²SCAN dielectric matrix at one q-point with its ground state (76 atoms, 2 k-points, 2,999 empty bands, 100 eV screening cutoff): 6.3 min on 16 vCPUs (AMD EPYC).", "Our DFT code, DD-RSH-CAM single point (76 atoms, 12 k-points): 3.0 min on 32 vCPUs (AMD EPYC).", "Our DFT code, r²SCAN single point, 2 runs (76 atoms): 10 s (16 k-points) and 19 s (60 k-points) on 16 vCPUs (AMD EPYC).", "Our DFT code, r²SCAN single point with band energies, 3 runs (76 atoms): from 11 s (16 k-points, bands at 5 k-points) to 23 s (16 k-points, bands at 55 k-points) on 16 vCPUs (AMD EPYC), summing to 52 s.", "Our DFT code, HSE06 single point (76 atoms, 12 k-points): 2.0 min on 32 vCPUs (AMD EPYC).", "Our DFT code, r²SCAN DFPT Γ-point phonons, permittivity and Born charges with their ground state (76 atoms, 16 k-points, further k-points of its own for the field's response): 4.2 min on 16 vCPUs (AMD EPYC).", "pydefect, finite-size charge corrections, 13 runs: 2 to 11 s each on 4 vCPUs, summing to 60 s.", "Its runs, timed or not, include those on the perfect crystal, and the semilocal search for the defect's structures."]}}